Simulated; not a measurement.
{"formula": "C6H8O3", "space_group": "P2_1/c", "property": "effective masses", "method": {"name": "r²SCAN+rVV10 without spin–orbit coupling or phonons, as the bare bands' conductivity masses, averaged over each edge's carriers at 300 K", "program": "The DFT code and BoltzTraP2 26.3.1"}, "notes": ["A carrier's mass is the harmonic mean over directions.", "The distance to the next band is the least at one k-point, among the states within 0.1 eV of the edge.", "Values are capped at 50 mₑ. A heavier mass is only rough, and the interpolation's noise can make it far too light.", "Coordinates of k are in the reciprocal axes of the conventional cell.", "The remaining notes are on the crystal's structure and ground state.", "In a crystal of molecules, the gap in r²SCAN+rVV10 was typically 35 to 45% narrower than by G₀W₀ in our tests."], "values": {"electron_mass_mₑ": 4.6, "electron_masses_by_direction_mₑ": {"along b": 2.0, "at 5° from c": 7.3, "at 5° from the normal to the bc plane": "over 50"}, "electron_density_of_states_mass_mₑ": 6.5, "effective_density_of_conduction_states_at_300_K_per_cm3": 4.1e+20, "conduction_bottom_at": "zone-boundary point k = (0.5, 0, 0)", "distance_to_the_next_conduction_band_eV": 0.0, "hole_mass_mₑ": 5.8, "hole_masses_by_direction_mₑ": {"at 4° from a": 2.4, "along b": 17, "at 4° from the normal to the ab plane": 24}, "hole_density_of_states_mass_mₑ": 6.7, "effective_density_of_valence_states_at_300_K_per_cm3": 4.3e+20, "valence_top_at": "zone-boundary point k = (0.5, 0, 0)", "distance_to_the_next_valence_band_eV": 0.0}, "structure": {"cell": {"a": 7.799, "b": 7.755, "c": 9.845, "beta": 111.57}, "sites": [["C", "4e", 0.0541, 0.1994, 0.1034], ["C", "4e", 0.1149, 0.7319, 0.3617], ["C", "4e", 0.1997, 0.5705, 0.3214], ["C", "4e", 0.2734, 0.6844, 0.9869], ["C", "4e", 0.3996, 0.6162, 0.362], ["C", "4e", 0.4418, 0.7175, 0.9464], ["H", "4e", 0.0724, 0.6828, 0.7664], ["H", "4e", 0.1374, 0.5341, 0.2065], ["H", "4e", 0.1932, 0.0418, 0.8875], ["H", "4e", 0.2481, 0.5483, 0.9996], ["H", "4e", 0.2897, 0.0895, 0.1769], ["H", "4e", 0.2899, 0.7508, 0.0888], ["H", "4e", 0.425, 0.2221, 0.4633], ["H", "4e", 0.4545, 0.6196, 0.8699], ["O", "4e", 0.0774, 0.2549, 0.9957], ["O", "4e", 0.1796, 0.1045, 0.2045], ["O", "4e", 0.4908, 0.0289, 0.171]], "relaxed_in": "r²SCAN+rVV10", "starting_structure": "a measured one from the Crystallography Open Database"}, "ground_state": {"method": "r²SCAN+rVV10", "program": "dft", "energy_above_hull_meV_per_atom": 150, "magnetic_order": "none"}, "notes_on_the_results": {"notes": ["Electrons, whose edge lies at the zone-boundary point k = (0.5, 0, 0): 2.02 mₑ along b, 7.34 at 5° from c and 60 at 5° from the normal to the bc plane, with a harmonic mean of 4.62. Their density-of-states mass, with all bands and valleys, is 6.48 mₑ. At the edge's own wavevector, the next band lies 0.21 eV higher. Among the states within 0.1 eV of the edge, that vertical distance falls to zero.", "The remaining notes are on the crystal's structure and ground state.", "Its volume ends 6% smaller than in the measured structure from which it began. The calculation leaves out thermal and zero-point expansion."], "on_the_method": {"known_error": "We have no test on crystals of molecules or on bands as narrow as its electrons' and holes', whose masses depend strongly on the functional, and whose real carriers often hop as small polarons."}}, "run_times": {"this_property": ["r²SCAN+rVV10 single point with band energies, 5 runs (68 atoms, 3×3×3 k-mesh): from 13 s (bands at 35 k-points) to 85 s (bands at 320 k-points) on 16 vCPUs (Intel Xeon), summing to 4.4 min.", "BoltzTraP2, band interpolation and Boltzmann transport (68 atoms, 10 bands, 472 irreducible k-points): 7 s on 4 vCPUs (AMD EPYC).", "Together these used 71 vCPU-minutes."]}}